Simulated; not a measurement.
{"material": "amorphous SiO₂/largely crystalline HfO₂ with an oxide layer of 75% Be and 25% Sr", "family": "dipole layers between amorphous silica and largely crystalline hafnia", "design": {"dopant": "Be", "codopant": "Sr", "share": 25}, "added_cations_1e14_per_cm2": {"Be": 5.44, "Sr": 1.81}, "method": "Learned potentials made this structure. NEP89 quenched the two films, and PET-MAD relaxed them, and then, with every mass set to 25 u, melted the middle of the stack at 5000 K, held it at 3200 K for 4.5 ps, cooled it to 1400 K in 9 ps and then to 100 K, and relaxed it. r²SCAN at 500 eV (PAW, Γ point, dipole correction) then relaxed it for up to 12 steps, towards 0.12 eV/Å. Atoms tagged 0 stayed where the potentials put them, and those tagged 2 moved as one body. The undoped stacks' and crystalline oxides' values were calculated beforehand in the DFT code, with the same PAW files. A threshold shift is the vacuum step of a blank, which is the same stack with a layer of HfO₂, less this stack's.", "check_against_measurements": "This method missed its check: for six elements, differences between mean shifts were 0.32 V off, where 0.25 was allowed and predicting no change gives 0.44. That supports a large change's direction, and not its size. The other quantities are unchecked. No measured shift was compared for Be. Measured with Sr alone, in other stacks: the most negative of five caps of unknown dose (Kirsch et al., Applied Physics Letters, 2008), whose shifts were 0.25 to 0.6 V in size (Sivasubramani et al., VLSI Symposium 2007).", "limits": "There is no silicon channel, gate metal or fixed charge, and the layer was put at the interface by hand. The potentials have no explicit long-range electrostatics. PET-MAD's energies favour large dipoles more than r²SCAN's do, so it probably exaggerates differences between layers. The slab's free faces can set its gap. The melt's height is fixed by an assumed volume for each oxide, which the added thickness mostly repeats.", "note": "This is one small glass. Its step scatters from glass to glass by 0.6 to 1.2 V, depending on the layer, so only the mean of many is a prediction. A state's shares are as the DFT code divides it among the atoms, and another division would give other shares.", "zero_of_the_shifts": "The blank only adds HfO₂ to HfO₂, which should shift nothing, yet its vacuum step lies 0.26 ± 0.05 V from that of the stack with no layer, for an unknown cause. So the zero of these shifts is unsure by about that much, and those from the blank were mostly more negative than the measured ones.", "threshold_shift_of_all_cells_V": {"mean": -0.321, "standard_error": 0.072, "cells": 128, "mean_from_the_stack_with_no_layer": -0.056}, "r2SCAN": {"vacuum_step_hafnia_less_silica_eV": -1.317, "slab_gap_eV": 4.083, "highest_filled_state_shares": {"O": 0.95, "Si": 0.0, "Hf": 0.05, "Be": 0.0, "Sr": 0.0}, "lowest_empty_state_shares": {"O": 0.41, "Si": 0.0, "Hf": 0.59, "Be": 0.0, "Sr": 0.0}, "threshold_shift_V": -0.363, "largest_force_left_eV_per_angstrom": 0.11, "dopants": {"Be": {"effective_coordination_number": 3.4, "oxygen_bond_angstrom": 1.599, "share_of_its_oxygens_on_Si": 0.38, "share_of_its_oxygens_on_Hf": 0.62}, "Sr": {"effective_coordination_number": 3.89, "oxygen_bond_angstrom": 2.507, "share_of_its_oxygens_on_Si": 0.78, "share_of_its_oxygens_on_Hf": 0.44}}, "Si_O_Si_bridges": 41, "oxygens_on_one_Si": 14, "O_O_bonds": 0}, "structure_from_the_learned_potentials": {"cell_angstrom": [10.5, 10.5, 28.0], "elements": "O O Si O O Si O Si Si O O O Si O O O O O O O O O O Si O O O O O Si Si O Si Si O O O O Si O O O O Si Si O Si Si Si O O Si Si O Si O O O Si O O O Si O Si O O Si O O O Si O O Hf O O O Hf O Hf O O O O O O Hf O O Hf O O O O O Hf O Hf O Hf O Hf O Hf Hf O Hf Hf Hf O Hf O O Hf O O Hf O Hf O Hf O O O O O O O O Hf Hf O Hf O O O O Hf O Hf O O O Be O Be O Sr Sr O Be O O O O Be Be Be O", "tags": "1011100100000111101111000110011001011110001000101000001011010010000110101212212112111221121111211222112222122221212121221122122111121112222112121111111111111111", "positions_angstrom": [[5.53, 6.53, 15.426], [4.267, 9.809, 8.753], [1.812, 1.41, 11.401], [1.256, 4.231, 15.664], [2.642, 2.984, 17.539], [1.011, 0.326, 6.706], [6.202, 9.382, 6.833], [6.93, 10.37, 11.815], [4.406, 6.244, 7.174], [1.91, 1.123, 5.604], [3.037, 5.492, 7.565], [6.726, 3.792, 5.145], [10.164, 8.204, 6.593], [1.241, 6.734, 9.911], [2.242, 3.062, 11.692], [3.88, 7.44, 10.737], [0.524, 1.934, 10.489], [7.624, 4.59, 7.563], [2.031, 9.128, 10.247], [6.337, 4.622, 13.538], [1.479, 0.556, 12.653], [2.933, 0.962, 10.285], [8.337, 10.475, 7.823], [10.288, 6.881, 9.134], [7.386, 8.302, 8.872], [1.807, 4.007, 9.27], [8.085, 9.328, 11.252], [5.408, 3.419, 7.427], [9.9, 5.67, 8.129], [5.214, 7.77, 11.607], [6.149, 6.179, 13.959], [10.489, 1.35, 7.411], [3.357, 1.663, 6.131], [2.216, 7.652, 10.874], [8.288, 2.269, 6.491], [10.426, 4.479, 11.114], [1.888, 7.486, 12.411], [3.746, 3.444, 15.294], [7.838, 7.972, 10.367], [9.252, 4.658, 5.641], [2.946, 2.609, 7.412], [0.332, 9.541, 5.98], [7.535, 0.611, 13.125], [2.288, 4.052, 7.74], [7.985, 3.82, 6.173], [8.599, 2.178, 9.127], [7.54, 2.473, 10.328], [4.647, 9.438, 7.212], [2.777, 10.185, 9.299], [0.233, 6.815, 5.958], [1.908, 10.267, 7.93], [6.268, 4.406, 8.416], [8.918, 1.454, 7.73], [4.84, 5.424, 5.809], [2.704, 4.139, 16.367], [10.433, 8.205, 8.207], [8.024, 0.315, 17.98], [6.495, 3.66, 9.834], [7.622, 9.087, 7.486], [9.165, 7.068, 10.301], [4.16, 0.255, 6.359], [5.475, 5.844, 8.383], [1.026, 3.496, 10.567], [4.175, 7.852, 6.965], [10.364, 5.351, 6.596], [8.543, 8.26, 6.434], [1.026, 4.237, 6.739], [4.622, 1.972, 15.44], [5.03, 6.815, 12.931], [4.233, 2.712, 5.215], [8.168, 3.097, 11.721], [5.255, 3.833, 5.83], [7.573, 6.994, 14.056], [6.64, 0.71, 22.795], [0.995, 2.313, 18.635], [6.643, 4.209, 22.805], [1.388, 0.708, 22.795], [0.068, 0.549, 19.191], [2.684, 9.45, 22.426], [5.418, 0.651, 19.206], [7.901, 5.777, 19.035], [9.41, 2.458, 21.036], [0.713, 4.204, 19.156], [3.164, 5.513, 17.094], [7.745, 3.27, 15.762], [9.081, 7.71, 22.847], [6.688, 5.956, 20.843], [7.487, 2.702, 13.736], [1.834, 8.992, 14.743], [6.684, 9.46, 20.838], [4.456, 7.22, 17.409], [0.98, 7.102, 16.6], [5.273, 7.896, 19.173], [7.909, 3.814, 18.78], [6.689, 2.466, 20.841], [5.449, 2.104, 16.881], [1.116, 6.227, 18.444], [1.436, 5.954, 20.843], [2.686, 2.454, 22.429], [6.64, 7.711, 22.796], [9.578, 9.38, 18.092], [2.788, 7.535, 18.733], [7.936, 9.456, 22.422], [4.156, 9.452, 21.036], [0.022, 0.708, 21.322], [7.937, 2.456, 22.426], [9.206, 4.751, 13.515], [7.937, 5.956, 22.428], [2.685, 5.951, 22.431], [0.022, 7.706, 21.322], [3.83, 7.704, 22.853], [7.89, 2.371, 17.536], [3.834, 4.202, 22.855], [9.451, 2.274, 14.238], [5.271, 7.704, 21.325], [0.327, 8.062, 19.202], [4.159, 5.954, 21.042], [9.788, 3.902, 15.4], [1.388, 7.703, 22.798], [0.025, 4.207, 21.326], [9.913, 2.554, 17.193], [6.49, 9.465, 18.683], [9.081, 0.704, 22.846], [9.408, 9.458, 21.03], [9.638, 6.002, 18.264], [3.829, 0.698, 22.849], [1.439, 2.464, 20.842], [3.355, 8.759, 16.629], [5.009, 3.98, 19.241], [2.695, 0.934, 18.905], [7.448, 7.292, 16.205], [5.276, 4.206, 21.329], [6.618, 6.134, 17.61], [4.353, 2.291, 18.639], [3.679, 0.692, 15.389], [4.161, 2.456, 21.042], [1.435, 9.455, 20.839], [9.084, 4.205, 22.849], [5.27, 0.704, 21.323], [8.08, 8.165, 18.776], [2.102, 9.458, 18.852], [1.392, 4.206, 22.804], [0.979, 9.636, 17.221], [9.409, 5.957, 21.039], [9.333, 4.187, 12.081], [9.131, 8.521, 16.282], [3.106, 9.778, 15.37], [6.725, 1.112, 10.733], [10.107, 10.402, 13.864], [4.029, 4.105, 12.909], [9.125, 5.909, 15.712], [9.123, 6.3, 14.044], [5.586, 9.37, 11.907], [10.325, 7.397, 14.128], [5.568, 2.132, 14.138], [6.093, 8.689, 16.85], [1.7, 8.47, 16.26], [1.261, 7.886, 13.727], [10.175, 7.217, 15.735], [6.584, 7.151, 10.974]]}, "structure_after_r2SCAN": {"cell_angstrom": [10.5, 10.5, 28.0], "elements": "O O Si O O Si O Si Si O O O Si O O O O O O O O O O Si O O O O O Si Si O Si Si O O O O Si O O O O Si Si O Si Si Si O O Si Si O Si O O O Si O O O Si O Si O O Si O O O Si O O Hf O O O Hf O Hf O O O O O O Hf O O Hf O O O O O Hf O Hf O Hf O Hf O Hf Hf O Hf Hf Hf O Hf O O Hf O O Hf O Hf O Hf O O O O O O O O Hf Hf O Hf O O O O Hf O Hf O O O Be O Be O Sr Sr O Be O O O O Be Be Be O", "tags": "1011100100000111101111000110011001011110001000101000001011010010000110101212212112111221121111211222112222122221212121221122122111121112222112121111111111111111", "positions_angstrom": [[5.39, 6.302, 15.298], [4.267, 9.809, 8.753], [1.669, 1.32, 11.34], [1.074, 4.029, 15.609], [2.462, 2.736, 17.431], [1.011, 0.326, 6.706], [6.202, 9.382, 6.833], [6.832, 10.29, 11.736], [4.406, 6.244, 7.174], [1.91, 1.123, 5.604], [3.037, 5.492, 7.565], [6.726, 3.792, 5.145], [10.164, 8.204, 6.593], [1.239, 6.666, 9.857], [2.06, 2.964, 11.688], [3.854, 7.347, 10.626], [0.461, 1.854, 10.334], [7.624, 4.59, 7.563], [2.022, 9.056, 10.204], [6.214, 4.469, 13.389], [1.256, 0.433, 12.544], [2.885, 0.903, 10.311], [8.337, 10.475, 7.823], [10.288, 6.881, 9.134], [7.386, 8.302, 8.872], [1.804, 3.983, 9.274], [8.036, 9.27, 11.252], [5.408, 3.419, 7.427], [9.9, 5.67, 8.129], [5.173, 7.669, 11.516], [6.032, 6.016, 13.833], [10.489, 1.35, 7.411], [3.357, 1.663, 6.131], [2.21, 7.574, 10.817], [8.288, 2.269, 6.491], [10.296, 4.377, 11.024], [1.86, 7.361, 12.343], [3.554, 3.202, 15.189], [7.82, 7.923, 10.356], [9.252, 4.658, 5.641], [2.946, 2.609, 7.412], [0.332, 9.541, 5.98], [7.38, 0.513, 13.067], [2.288, 4.052, 7.74], [7.985, 3.82, 6.173], [8.599, 2.178, 9.127], [7.478, 2.396, 10.278], [4.647, 9.438, 7.212], [2.769, 10.147, 9.298], [0.233, 6.815, 5.958], [1.908, 10.267, 7.93], [6.268, 4.406, 8.416], [8.918, 1.454, 7.73], [4.84, 5.424, 5.809], [2.532, 3.898, 16.271], [10.433, 8.205, 8.207], [7.828, 0.074, 17.845], [6.464, 3.617, 9.812], [7.622, 9.087, 7.486], [9.172, 7.062, 10.3], [4.16, 0.255, 6.359], [5.475, 5.844, 8.383], [0.929, 3.422, 10.496], [4.175, 7.852, 6.965], [10.364, 5.351, 6.596], [8.543, 8.26, 6.434], [1.026, 4.237, 6.739], [4.467, 1.757, 15.318], [4.943, 6.705, 12.817], [4.233, 2.712, 5.215], [8.093, 2.957, 11.683], [5.255, 3.833, 5.83], [7.451, 6.824, 13.948], [6.414, 0.434, 22.661], [0.803, 2.05, 18.51], [6.417, 3.934, 22.671], [1.163, 0.432, 22.662], [-0.142, 0.284, 19.068], [2.458, 9.174, 22.293], [5.208, 0.378, 19.074], [7.707, 5.51, 18.918], [9.184, 2.182, 20.902], [0.532, 3.939, 19.02], [3.011, 5.278, 16.955], [7.56, 3.116, 15.693], [8.856, 7.434, 22.714], [6.462, 5.68, 20.71], [7.351, 2.567, 13.668], [1.668, 8.81, 14.641], [6.459, 9.184, 20.704], [4.285, 6.98, 17.284], [0.811, 6.896, 16.478], [5.086, 7.649, 19.042], [7.718, 3.549, 18.701], [6.463, 2.19, 20.708], [5.281, 1.869, 16.766], [0.919, 5.972, 18.311], [1.211, 5.678, 20.71], [2.461, 2.178, 22.295], [6.415, 7.435, 22.663], [9.403, 9.153, 17.951], [2.597, 7.273, 18.616], [7.71, 9.18, 22.288], [3.931, 9.176, 20.902], [-0.203, 0.432, 21.188], [7.711, 2.18, 22.292], [9.074, 4.564, 13.454], [7.711, 5.681, 22.295], [2.46, 5.676, 22.297], [-0.204, 7.431, 21.189], [3.604, 7.428, 22.72], [7.683, 2.138, 17.425], [3.609, 3.926, 22.722], [9.296, 2.098, 14.196], [5.045, 7.428, 21.192], [0.127, 7.808, 19.06], [3.933, 5.678, 20.909], [9.615, 3.713, 15.359], [1.162, 7.428, 22.665], [-0.2, 3.931, 21.192], [9.709, 2.309, 17.098], [6.308, 9.224, 18.55], [8.855, 0.428, 22.713], [9.182, 9.182, 20.896], [9.443, 5.727, 18.133], [3.603, 0.423, 22.715], [1.213, 2.188, 20.708], [3.178, 8.534, 16.515], [4.789, 3.719, 19.115], [2.492, 0.67, 18.795], [7.294, 7.088, 16.11], [5.05, 3.93, 21.196], [6.451, 5.893, 17.484], [4.152, 2.026, 18.52], [3.548, 0.461, 15.239], [3.936, 2.181, 20.908], [1.209, 9.179, 20.706], [8.859, 3.929, 22.715], [5.045, 0.428, 21.19], [7.898, 7.917, 18.591], [1.912, 9.191, 18.745], [1.166, 3.931, 22.67], [0.807, 9.414, 17.101], [9.183, 5.681, 20.906], [9.23, 4.045, 12.02], [8.974, 8.341, 16.117], [2.95, 9.558, 15.266], [6.658, 1.021, 10.631], [9.953, 10.225, 13.824], [3.907, 3.939, 12.855], [8.972, 5.74, 15.612], [8.99, 6.104, 13.954], [5.507, 9.276, 11.804], [10.199, 7.182, 13.996], [5.417, 1.994, 14.036], [5.9, 8.455, 16.727], [1.533, 8.264, 16.149], [1.125, 7.704, 13.626], [10.018, 7.033, 15.604], [6.568, 7.069, 10.921]]}, "run_times": ["melt and quench of 2 cells with the learned potential PET-MAD, 64 runs (160 atoms): 2,404 to 5,234 s each on 4 vCPUs (AMD EPYC, Intel Xeon).", "r²SCAN relaxation, 128 runs (160 atoms): 104 to 851 s each on 16 vCPUs (AMD EPYC, Intel Xeon).", "HSE06 single point, 4 runs (160 atoms): 372 to 573 s each on 16 vCPUs (AMD EPYC, Intel Xeon)."]}